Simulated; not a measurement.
{"formula": "CsLiUTe3", "space_group": "Cmcm", "property": "lattice thermal conductivity", "of": {"temperature_K": 300}, "method": {"name": "the phonons' Boltzmann equation with three-phonon, four-phonon and isotope scattering but none by spins, and wave-like tunnelling between branches, on forces from r²SCAN+rVV10", "program": "The DFT code, phono3py 4.13 and FourPhonon 1.3, with our own scripts for the force constants", "known_error": "Our test against measurement left out runs that failed such a check."}, "notes": ["The crystal is taken as perfectly ordered, and any mixing of its elements on one kind of site, as in a solid solution, would usually lower the conductivity, and greatly if their masses differ widely.", "An element's sites are numbered in the order in which the structure lists them.", "Wavevectors q are in the reciprocal axes of the conventional cell.", "The vibrations are calculated without spin–orbit coupling, which can shift them with such heavy atoms.", "The remaining notes are on the crystal's structure and ground state.", "A partly filled 5f shell has several states in r²SCAN, and a calculation can end in one that is up to 0.1 eV per atom above the lowest, with another gap and another ranking of the magnetic orders.", "The ground state's moments on uranium are the spins alone, without the orbital moments that spin–orbit coupling brings. The real moments on uranium, and their order, may be quite different, or they may vanish.", "With spin–orbit coupling a gap in r²SCAN+rVV10 is usually too narrow, so it needn't be nearer the real one than the gap without.", "r²SCAN+rVV10 can choose the wrong magnetic order, or give one to a crystal that really has none."], "caution": "Some of these results are doubtful; see the notes after them.", "values": {"conductivity_W_per_m_K": null}, "structure": {"cell": {"a": 4.556, "b": 16.108, "c": 11.783}, "sites": [["Cs", "4c", 0, 0.2571, 0.25], ["Li", "4c", 0, 0.5404, 0.25], ["U", "4a", 0, 0, 0], ["Te", "4c", 0, 0.9463, 0.25], ["Te", "8f", 0, 0.3757, 0.5465]], "relaxed_in": "r²SCAN+rVV10", "starting_structure": "a guess, made by putting other elements into another crystal's structure, and relaxing or resizing it with learned potentials"}, "ground_state": {"method": "r²SCAN+rVV10", "program": "dft", "energy_above_hull_meV_per_atom": 0, "magnetic_order": "ferromagnetic", "kind_of_order_is_decided_in_this_method": false}, "notes_on_the_results": {"notes": ["The conductivity isn't settled, since the fitted force constants miss the cubic forces by 28.9%, where the limit is 25%. That is a failure of the fit, which in a magnet or a metal can come of the electrons changing their state as the atoms move.", "The solution itself came to 1.32 W/(m K), as a mean over directions. That and the figures below may be far off, and count as no values. The force constants were fitted to the forces in 58 randomly displaced supercells, with Born charges found by perturbation theory with PBEsol+U, on the crystal as relaxed in that, with a U of 4 eV on uranium.", "By direction, the solution came to 1.79 W/(m K) along a, 0.52 along b and 1.64 along c.", "The forces are those of the ferromagnetic state that was calculated, at 0 K. Its spins then have less symmetry than the crystal, so the fit averages the force constants over their domains, and misses the harmonic forces by 3.8%. Heat that the spins carry is left out, and so is their scattering of phonons. That scattering would lower the lattice's part, above all where the spins are disordered. In our test at 300 K, MnF₂, MnO and MnTe, and NiO and Fe₂O₃ with a U, came out at 0.7 to 1.4 times their measured conductivities, but Cr₂O₃ at 3.4 times.", "The heat capacity is 1.10 MJ/(m³ K). In displacements as large as classical thermal motion's, the cubic forces are 25% of the harmonic ones. The strongest bonds set that figure, which says little of a loosely held atom. Over all the modes, most of which carry little heat, the phonons' widths are on average 2.2% of their frequencies. Four-phonon collisions make 9% of the scattering of those that carry the heat.", "Half of the heat is carried by phonons below 34 cm⁻¹, and nine tenths below 95, in a spectrum that reaches 349 and whose widest gap runs from 160 to 294. Half is carried by free paths of over 14 nm, in modes that hold 3.3% of the heat capacity. Half is carried by phonons that are faster than 1.3 km/s, and half by those that live longer than 11 ps. These medians follow whichever modes still carry the heat, so more scattering can raise them. Those figures are of the mean over directions. In the worst one, half of the heat is carried by modes that hold 0.80% of the heat capacity, and the carriers' velocities have a median component that way of 0.72 km/s, and their lifetimes a median of 13 ps. In the best, those are 2.5%, 0.98 km/s and 11 ps.", "By frequency, in steps of 20 cm⁻¹ from zero, the shares of the heat are 23, 39, 17, 7, 6 and 5%, with 4% above 120. By branch, counted from the lowest at each wavevector, the first 6 carry 15, 17, 20, 8, 8 and 2%, and the other 30 together 30%.", "These are the 8 modes with the largest shares of the heat on this mesh of 750 wavevectors, each with its number of equivalent wavevectors, its frequency, speed and lifetime, and their joint share: branch 3 at q = (1/15, 0, 0), ×2, 14 cm⁻¹, 2.8 km/s, 95 ps, 2.9%; branch 3 at q = (0, 0, 1/5), ×2, 18 cm⁻¹, 3.1 km/s, 32 ps, 1.4%; branch 3 at q = (0, 1/5, 0), ×2, 9 cm⁻¹, 2.0 km/s, 110 ps, 1.4%; branch 3 at q = (1/15, 0, 1/5), ×4, 22 cm⁻¹, 2.9 km/s, 23 ps, 1.3%; branch 3 at q = (1/15, 1/5, 1/5), ×8, 24 cm⁻¹, 2.7 km/s, 15 ps, 1.3%; branch 2 at q = (0, 0, 1/5), ×2, 10 cm⁻¹, 1.7 km/s, 99 ps, 1.3%; branch 3 at q = (0, 1/5, 1/5), ×4, 20 cm⁻¹, 2.9 km/s, 21 ps, 1.3%; branch 2 at q = (1/15, 0, 1/5), ×4, 14 cm⁻¹, 1.8 km/s, 52 ps, 1.3%. The modes nearest Γ also stand for the longer waves that the mesh misses, so their shares, and those of the lowest frequencies, depend on the mesh.", "It would be 12% higher without four-phonon scattering, 1% higher with one isotope of each element, and 3% lower by relaxation times, which treat every collision as resisting the flow. Tunnelling between modes gives 6% of it, or 0.07 W/(m K), which is left out of the shares of the heat above. Our own correction for the longest sound waves, which phono3py's mesh samples poorly, gives 8% of the conductivity. In grains of 100 nm, whose walls scatter every phonon, it is 1.07 W/(m K), or 81% as much. That includes 0.07 W/(m K) of tunnelling, which was calculated again with the walls' scattering added to the modes' widths. Of the heat in those grains, tunnelling aside, half is carried below 38 cm⁻¹ and nine tenths below 104, and the lowest three branches carry 45%. With tunnelling, the conductivity within such a grain is 1.44 W/(m K) along a, 0.40 along b and 1.35 along c. Tunnelling isn't calculated again for the mean values without four-phonon scattering and with one isotope of each element, but is held at 0.07 W/(m K).", "By the fitted force constants, the lowest optical mode at Γ is 34 cm⁻¹, with 46% of its kinetic energy on Te (40% on Te2), 44% on U and 10% on Cs; and the lowest mode of the waves that double the cell, at q = (0, 0, 1/2), is 20 cm⁻¹, moving the atoms mostly along b, with 52% of its kinetic energy on Te (35% on Te2 and 17% on Te1), 32% on U and 15% on Cs. Under 40 cm⁻¹ the fit can be off by tens of cm⁻¹, and can hide a weak instability. A mode can be low because its atoms are heavy, so these shares needn't show which atom is held most loosely.", "Its harmonic spectrum, by frozen waves, isn't settled, since in the runs for the forces the crystal didn't keep the energy or the gap with which it relaxed. So its stability isn't known, and the same may have spoilt the numbers here.", "The remaining notes are on the crystal's structure and ground state.", "The magnetic order is undecided, since an order that lay near or below parallel spins in rougher runs has no final run on this structure.", "The gap depends on the magnetic order: on the k-points of the final runs in r²SCAN+rVV10, an order with opposed spins at +6.0 meV per U has a gap about 0.4 eV wider than the given order's. Relaxing the crystal in its magnetic order failed or led to another order, so its structure is not its own minimum.", "A distortion to a lower symmetry shifts atoms by up to 0.01 Å, which is averaged out in the structure that is given.", "In r²SCAN+rVV10, a gap as narrow as this crystal's is often half the real one, or less."]}, "run_times": {"this_property": ["Drawing of randomly displaced supercells: 1 s on 4 vCPUs (AMD EPYC).", "r²SCAN+rVV10 single point, 37 runs (spin-polarised): from 7.1 min (72 atoms, 18 k-points) to 2.7 h (120 atoms, 12 k-points) on 16 vCPUs, summing to 25 h.", "r²SCAN+rVV10 single point, 25 runs (spin-polarised): from 8.6 min (96 atoms, 16 k-points) to 80 min (120 atoms, 16 k-points) on 32 vCPUs, summing to 14 h.", "PBEsol+U single point, with its SCF unconverged, 2 runs (24 atoms, 12 k-points, spin-polarised): 7.8 to 8.3 min each on 4 vCPUs (Intel Xeon).", "PBEsol+U single point, 4 runs (spin-polarised): from 40 s (12 atoms, 96 k-points) to 9.6 min (24 atoms, 12 k-points) on 16 vCPUs, summing to 20 min.", "PBEsol+U single point, 2 runs (24 atoms, 8 k-points, spin-polarised, light settings): 20 to 21 s each on 4 vCPUs (AMD EPYC).", "PBEsol+U search for the lowest filling of the orbitals, 2 runs (24 atoms, 4 k-points, spin-polarised, light settings): 33 s to 16 min each on 4 vCPUs.", "PBEsol+U relaxation, 3 runs (24 atoms, spin-polarised): from 5.5 min (48 k-points, 2 steps) to 13 min (24 k-points, 7 steps) on 16 vCPUs (Intel Xeon), summing to 25 min.", "PBEsol+U single point with band energies, 2 runs (12 atoms, 96 k-points, spin-polarised): 80 s (bands at 45 k-points) and 2.3 min (bands at 185 k-points) on 16 vCPUs (Intel Xeon).", "PBEsol+U DFPT permittivity and Born charges with their ground state (12 atoms, 56 k-points, 240-point k-mesh for the field's response in a reduced basis, spin-polarised): 5.6 min on 32 vCPUs (Intel Xeon).", "phono3py and FourPhonon, phonon Boltzmann transport with three-phonon scattering and randomly sampled four-phonon processes, after a fit of force constants to given forces (12 atoms, 750 three-phonon q-points): 2.8 min on 16 vCPUs (AMD EPYC).", "Together these used 875 vCPU-hours."]}}